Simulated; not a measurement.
{"formula": "FeNi9Ga2", "space_group": "P4/mmm", "property": "plasma frequency and Fermi velocity", "method": {"name": "r²SCAN", "program": "The DFT code and BoltzTraP2 26.3.1", "known_error": "In our tests on 28 metals, its plasma frequencies missed the measured ones by 13% in the median and were mostly too high, most of all in the magnets Fe and FeSn, at 1.7 and 2.6 times the measured."}, "notes": ["BoltzTraP2 interpolated the bands from 371 irreducible k-points. The sums over the Fermi surface are at 300 K, without spin–orbit coupling. The plasma frequency is Drude's, unscreened. All electrons are taken to have one mean free path λ, which isn't calculated. Correlations that make electrons heavier are left out.", "These are the figures of the magnetic order that is given, and can change much with that order.", "The remaining notes are on the crystal's structure and ground state.", "r²SCAN can give a metal moments that are too large, or that the real one lacks, and can choose the wrong order."], "structure": {"cell": {"a": 3.534, "c": 10.573}, "sites": [["Fe", "1a", 0, 0, 0], ["Ni", "1c", 0.5, 0.5, 0], ["Ni", "2e", 0, 0.5, 0.5], ["Ni", "2h", 0.5, 0.5, 0.3327], ["Ni", "4i", 0, 0.5, 0.1633], ["Ga", "2g", 0, 0, 0.3329]], "relaxed_in": "r²SCAN", "starting_structure": "a calculated one from the Materials Project"}, "values": {"plasma_frequency_eV": 4.1, "rms_fermi_velocity_1e5_m_per_s": 3.95, "resistivity_times_mean_free_path_1e-16_ohm_m2": 13.9, "lowest_plasma_frequency_eV": 3.84, "highest_plasma_frequency_eV": 4.22, "resistivity_times_mean_free_path_along_best_axis_1e-16_ohm_m2": 13.2, "resistivity_times_mean_free_path_along_worst_axis_1e-16_ohm_m2": 15.5, "spin_polarisation_of_current_percent": 48}, "ground_state": {"method": "r²SCAN", "program": "dft", "energy_above_hull_meV_per_atom": 0, "magnetic_order": "ferromagnetic"}, "notes_on_the_results": {"notes": ["The plasma frequency is 4.22 eV in the ab plane and 3.84 along c, with a root mean square of 4.10.", "The resistivity times λ is 13.2 × 10⁻¹⁶ Ω m² in the ab plane and 15.5 along c, with a harmonic mean of 13.9.", "The mean plasma frequency is 3.53 eV for the majority spin and 2.08 eV for the minority spin, which add in squares. In these sums the two spins have 0.12 and 0.33 states per eV and atom, with root-mean-square velocities of 6.51 and 2.36 × 10⁵ m/s. With one relaxation time, the current's spin polarisation is 48%, in favour of the majority spin."]}, "run_times": {"this_property": ["r²SCAN single point with band energies, 6 runs (12 atoms, 726 k-points, spin-polarised): from 22 s (bands at 72 k-points) to 47 s (bands at 320 k-points) on 16 vCPUs (AMD EPYC), summing to 3.2 min.", "BoltzTraP2, band interpolation and Boltzmann transport, 3 runs (12 atoms, 20 bands): from 11 s (72 irreducible k-points) to 13 s (371 irreducible k-points) on 4 vCPUs (AMD EPYC), summing to 37 s.", "Together these used 53 vCPU-minutes."]}}